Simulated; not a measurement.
{"formula": "K4ZnP2", "space_group": "R-3m", "property": "lattice thermal conductivity", "of": {"temperature_K": 600}, "method": {"name": "the phonons' Boltzmann equation with three-phonon, four-phonon and isotope scattering, and wave-like tunnelling between branches, on forces from r²SCAN+rVV10", "program": "The DFT code, phono3py 4.13 and FourPhonon 1.3, with our own scripts for the force constants", "known_error": "In our tests near 300 K, some in PBEsol, crystals that were too anharmonic for this method or had imaginary modes came out at 0.3 to 4 times the measured value."}, "notes": ["An element's sites are numbered in the order in which the structure lists them.", "Wavevectors q are in the reciprocal axes of the conventional cell.", "The remaining notes are on the crystal's structure and ground state.", "The gap in r²SCAN+rVV10 is typically 20 to 30% too narrow, by our tests."], "caution": "Some of these results are doubtful; see the notes after them.", "values": {"conductivity_W_per_m_K": null}, "structure": {"cell": {"a": 5.591, "c": 25.972}, "sites": [["K", "6c", 0, 0, 0.2084], ["K", "6c", 0, 0, 0.384], ["Zn", "3a", 0, 0, 0], ["P", "6c", 0, 0, 0.0844]], "relaxed_in": "r²SCAN+rVV10", "starting_structure": "a measured one from the Crystallography Open Database"}, "ground_state": {"method": "r²SCAN+rVV10", "program": "dft", "energy_above_hull_meV_per_atom": 0, "magnetic_order": "none"}, "notes_on_the_results": {"notes": ["The conductivity isn't settled, since in displacements as large as thermal motion's at 600 K the cubic forces are 35.3% of the harmonic ones, and we trust force constants of the lattice at rest only up to 30%. The fitted force constants give no imaginary phonon.", "Its phonons' widths are on average 10.0% of their frequencies, where we trust this perturbation theory only up to 8%. The solution itself came to 0.83 W/(m K), as a mean over directions. That and the figures below may be far off, and count as no values. In our tests, crystals that were too anharmonic mostly came out at 0.4 to 0.9 times their measured conductivities, but CuI at 4 times. The force constants were fitted to the forces in 114 randomly displaced supercells, with Born charges found by perturbation theory with r²SCAN.", "By direction, the solution came to 0.86 W/(m K) in the plane of a and b, and 0.77 along c.", "The heat capacity is 1.22 MJ/(m³ K). In displacements as large as classical thermal motion's, the cubic forces are 35% of the harmonic ones. The strongest bonds set that figure, which says little of a loosely held atom. Over all the modes, most of which carry little heat, the phonons' widths are on average 10.0% of their frequencies. Four-phonon collisions make 18% of the scattering of those that carry the heat.", "Half of the heat is carried by phonons below 39 cm⁻¹, and nine tenths below 91, in a spectrum that reaches 449 and whose widest gap runs from 203 to 346. Half is carried by free paths of over 7.1 nm, in modes that hold 1.5% of the heat capacity. Half is carried by phonons that are faster than 2.2 km/s, and half by those that live longer than 3.1 ps. These medians follow whichever modes still carry the heat, so more scattering can raise them.", "By frequency, in steps of 20 cm⁻¹ from zero, the shares of the heat are 16, 36, 21, 14, 5 and 4%, with 5% above 120. By branch, counted from the lowest at each wavevector, the first 6 carry 26, 23, 22, 7, 5 and 6%, and the other 15 together 11%.", "These are the 8 modes with the largest shares of the heat on this mesh of 1,521 wavevectors, each with its number of equivalent wavevectors, its frequency, speed and lifetime, and their joint share: branch 3 at q = (1/13, 0, 0), ×6, 22 cm⁻¹, 4.1 km/s, 12 ps, 4.1%; branch 2 at q = (1/13, 0, 0), ×6, 13 cm⁻¹, 2.4 km/s, 25 ps, 2.9%; branch 1 at q = (1/13, 0, 0), ×6, 8 cm⁻¹, 1.6 km/s, 50 ps, 2.6%; branch 3 at q = (0, 1/13, 1/3), ×6, 26 cm⁻¹, 3.8 km/s, 8.8 ps, 2.2%; branch 2 at q = (1/13, 1/13, 1/3), ×12, 24 cm⁻¹, 2.9 km/s, 8.3 ps, 1.9%; branch 1 at q = (1/13, 0, 1/3), ×6, 15 cm⁻¹, 2.2 km/s, 22 ps, 1.9%; branch 3 at q = (1/13, 0, 1/3), ×6, 26 cm⁻¹, 3.7 km/s, 7.4 ps, 1.7%; branch 3 at q = (0, 0, 1/3), ×2, 21 cm⁻¹, 4.7 km/s, 13 ps, 1.7%. The modes nearest Γ also stand for the longer waves that the mesh misses, so their shares, and those of the lowest frequencies, depend on the mesh. The four-phonon rates are sampled at random, so the lifetime and share of a mode that is scattered mostly that way can be far off.", "It would be 19% higher without four-phonon scattering, the same with one isotope of each element, and 1% lower by relaxation times, which treat every collision as resisting the flow. Tunnelling between modes gives 22% of it, or 0.19 W/(m K), which is left out of the shares of the heat above. Our own correction for the longest sound waves, which phono3py's mesh samples poorly, gives 8% of the conductivity. In grains of 100 nm, whose walls scatter every phonon, it is 0.74 W/(m K), or 89% as much. That includes 0.19 W/(m K) of tunnelling, which was calculated again with the walls' scattering added to the modes' widths. Of the heat in those grains, tunnelling aside, half is carried below 43 cm⁻¹ and nine tenths below 99, and the lowest three branches carry 66%. With tunnelling, the conductivity within such a grain is 0.77 W/(m K) along a, 0.77 along b and 0.68 along c. Tunnelling isn't calculated again for the mean values without four-phonon scattering and with one isotope of each element, but is held at 0.19 W/(m K).", "By the fitted force constants, the lowest optical mode at Γ is 52 cm⁻¹, moving the atoms mostly perpendicular to c, with 59% of its kinetic energy on K (30% on K1 and 29% on K2) and 41% on P; and the lowest mode of the waves that double the cell, at q = (0, 0, 3/2), is 28 cm⁻¹, moving the atoms mostly perpendicular to c, with 65% of its kinetic energy on K (44% on K1 and 22% on K2) and 35% on P. Under 40 cm⁻¹ the fit can be off by tens of cm⁻¹, and can hide a weak instability. A mode can be low because its atoms are heavy, so these shares needn't show which atom is held most loosely.", "At 600 K its phonons are strongly damped. Heat then also shifts their frequencies, which is left out, and can change the value by a third or more.", "A separate calculation of its harmonic spectrum, by frozen waves, found no imaginary mode at its own wavevectors."]}, "run_times": {"this_property": ["Drawing of randomly displaced supercells: 1 s on 4 vCPUs (AMD EPYC).", "r²SCAN+rVV10 single point, 78 runs: from 8 s (28 atoms, 2×2×2 k-mesh) to 23 s (35 atoms, 18 k-points) on 16 vCPUs, summing to 15 min.", "r²SCAN+rVV10 single point, 40 runs: from 14 s (21 atoms, 2×2×2 k-mesh) to 22 s (28 atoms, 6 k-points) on 4 vCPUs (AMD EPYC), summing to 12 min.", "r²SCAN DFPT permittivity and Born charges with their ground state (7 atoms, 108 k-points, further k-points of its own for the field's response): 15 s on 16 vCPUs (AMD EPYC).", "phono3py and FourPhonon, phonon Boltzmann transport with three-phonon scattering and randomly sampled four-phonon processes, after a fit of force constants to given forces (7 atoms, 1,521 three-phonon q-points): 3.6 min on 16 vCPUs (AMD EPYC).", "Together these used 5.9 vCPU-hours."]}}